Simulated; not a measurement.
{"formula": "ZnSnP2", "space_group": "I-42d", "property": "self-trapping of a carrier as a small polaron", "of": {"carrier": "electron"}, "method": {"name": "r²SCAN supercell at one k-point, searched from several distortions in PBEsol, with the carrier's self-interaction avoided by taking its energy from an orbital of the distorted, neutral cell and its forces from a run with a twentieth of it", "program": "VASP 6.6.1, with our DFT code for the permittivities", "known_error": "In 34 cases in oxides and halides, of which only three were free holes, it agreed with measurement on whether a carrier traps itself."}, "notes": ["A starting distortion around a single atom was calculated for Sn and Zn, and for no other element.", "The values leave out spin–orbit coupling.", "The remaining notes are on the crystal's structure and ground state.", "The gap in r²SCAN is typically 20 to 30% too narrow, by our tests."], "structure": {"cell": {"a": 5.65, "c": 11.325}, "sites": [["Zn", "4a", 0, 0, 0], ["Sn", "4b", 0, 0, 0.5], ["P", "8d", 0.2283, 0.25, 0.125]], "relaxed_in": "r²SCAN", "starting_structure": "a calculated one from the Materials Project"}, "values": {"trapping_energy_eV": 0.0}, "ground_state": {"method": "r²SCAN", "program": "our DFT code", "energy_above_hull_meV_per_atom": 0, "magnetic_order": "none"}, "notes_on_the_results": {"notes": ["The supercell has 48 atoms, and its images lie 10.6 Å apart. In that cell, at one mean-value k-point, away from Γ, VASP relaxed three starting distortions with PBEsol, in which none bound the electron, and then the likeliest of them with r²SCAN. In r²SCAN, at that k-point, the undistorted cell's lowest empty orbital is 47% on Sn, 31% on P and 22% on Zn, counting only what lies within spheres about the atoms, which would miss much of it if it is s-like.", "No self-trapped electron was found. From the likeliest starting structure it spread too far to count as localised in both functionals, even when the forces that it exerts on the atoms were artificially increased. So the trapping energy is given as 0. A large polaron, wider than the cell, isn't ruled out."]}, "run_times": {"this_property": ["Our DFT code, r²SCAN single point (8 atoms, 75 k-points): 4 s on 4 vCPUs (AMD EPYC 9R45).", "Our DFT code, r²SCAN DFPT Γ-point phonons, permittivity and Born charges with their ground state (8 atoms, 147 k-points, 8×8×8 k-mesh for the density and further k-points of its own for the field's response): 30 s on 16 vCPUs (AMD EPYC).", "pydefect, finite-size charge corrections: 2 s on 4 vCPUs (AMD EPYC)."]}}